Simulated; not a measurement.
{"formula": "KEuSiS4", "space_group": "P2_1", "property": "relaxed structure and ground state", "method": {"name": "vdW-DF-cx", "program": "VASP 6.6.1", "in_general": "The crystal is relaxed with density functional theory in VASP, a plane-wave PAW code, using vdW-DF-cx, a nonlocal van der Waals functional, with spin. DFT starts from a learned potential's guess (PET-MAD or PET-OMat) where that lies near the starting structure, and from the starting structure too where the guess goes far. A few collinear magnetic orders are tried wherever a moment survives, and the relaxation keeps the starting symmetry unless such an order lowers it. All this is at 0 K, for perfectly ordered crystals, without zero-point energy, spin–orbit coupling or a Hubbard U. VASP gives the energies, forces and stresses, and our own optimiser moves the atoms and the cell, with the stress corrected for the finite cutoff.", "caveats": ["The ground state's runs didn't search the filling of the open d or f shell, so a state of lower energy, perhaps with a gap, may have been missed."]}, "caution": "Some of these results are doubtful; see the notes after them.", "structure": {"cell": {"a": 6.479, "b": 6.478, "c": 8.65, "beta": 108.33}, "sites": [["K", "2a", 0.2253, 0, 0.433], ["Eu", "2a", 0.2693, 0.0237, 0.9476], ["Si", "2a", 0.2847, 0.4879, 0.1837], ["S", "2a", 0.091, 0.4487, 0.9356], ["S", "2a", 0.0922, 0.4863, 0.3397], ["S", "2a", 0.4751, 0.7492, 0.7681], ["S", "2a", 0.4858, 0.7564, 0.2178]], "relaxed_in": "vdW-DF-cx", "starting_structure": "a measured one from the Crystallography Open Database", "before_relaxation": {"space_group": "P2_1", "cell": {"a": 6.426, "b": 6.582, "c": 8.566, "beta": 107.83}, "sites": [["K", "2a", 0.2251, 0, 0.434], ["Eu", "2a", 0.2701, 0.02, 0.9493], ["Si", "2a", 0.2835, 0.4871, 0.18], ["S", "2a", 0.0858, 0.441, 0.9343], ["S", "2a", 0.0884, 0.4863, 0.3355], ["S", "2a", 0.4795, 0.751, 0.7733], ["S", "2a", 0.4811, 0.7504, 0.2095]]}}, "values": {"volume_Å3_per_atom": 24.62, "density_g_per_cm3": 3.35, "formation_energy_eV_per_atom": -1.364, "band_gap_eV": 0.0, "magnetic_order": "ferromagnetic", "net_spin_moment_μB_per_formula_unit": 6.0, "largest_atomic_spin_moment_μB": 6.37}, "measured": ["Measured at 170 K: a = 6.426 Å, b = 6.582 Å, c = 8.566 Å and β = 107.83° (Evenson and Dorhout, Inorganic Chemistry, 2001; COD 4319634). The relaxed volume is 0.1% smaller. In the measured cell, the relaxed fractional coordinates put every atom within 0.08 Å of its measured place."], "notes_on_the_results": {"notes": ["Relaxed KEuSiS₄: space group P2_1, 14 atoms in the primitive cell, 24.62 Å³ per atom, 3.35 g/cm³", "Neighbours: K has 8 S at 3.22 to 3.47 Å. Eu has 7 S at 2.84 to 2.97 Å [2 more S at 3.89 to 3.98 Å]. Si has 4 S (1 at 2.11, 1 at 2.13 and 2 at 2.14 Å) [SiS₄ tetrahedron, angles 101 to 114°]. S1 has 1 Si at 2.13 Å, 2 Eu at 2.86 and 2.97 Å and 1 K at 3.22 Å. S2 has 1 Si at 2.11 Å, 1 Eu at 2.84 Å and 3 K (1 at 3.26, 1 at 3.30 and 1 at 3.47 Å). S3 and S4 have 1 Si at 2.14 Å, 2 Eu at 2.88 to 2.94 Å and 2 K at 3.27 to 3.44 Å. The shortest Eu–Si distance is 3.41 Å and K–Si 3.80 Å.", "Formation energy: −1.364 eV per atom, from bcc K (space group Im-3m), bcc Eu (space group Im-3m, antiferromagnetic in vdW-DF-cx), Si (space group Fd-3m) and orthorhombic S₈ (space group Fddd).", "A moment of about 6 μB marks Eu as trivalent, or nearly so. The real trivalent ion has no moment in its ground state, since its orbital moment, which is left out here, cancels its spin. Functionals also tend to put its one empty majority-spin 4f level too low, which can make a gap far too narrow.", "Magnetism: undecided, since the lowest states are too close to rank with confidence. One has opposed spins and no net moment, and the results here are for another, which is ferromagnetic, with a net moment of 6.00 μB per formula unit (μ₀M = 0.406 T). The moments within atomic spheres, whose radii are about 0.4 of each atom's shortest bond and so grow with it, are Eu 6.37, S1 −0.06, S2 −0.05, S3 −0.09, S4 −0.09 μB.", "This is the lowest state found from 11 collinear starts. On the structure relaxed from parallel spins, rougher runs with fewer k-points give the states these energies in meV per Eu, by the share of Eu–Eu pairs that are opposed: parallel, 0; none at 4.31 Å, none at 5.05 Å and all at 8.10 Å, +2.8; 1/4 at 4.31 Å, 1/4 at 5.05 Å and 1/4 at 8.10 Å, +13.2; none at 4.31 Å, all at 5.05 Å and none at 8.10 Å, +18.1; all at 4.31 Å, none at 5.05 Å and all at 8.10 Å, +28. With the full k-points, and relaxed only where that promised a gain, the best other state lies 3.0 meV per Eu higher. The list leaves out further states, from +20 up.", "Band gap (vdW-DF-cx): none, as the valence and conduction bands overlap, by at least 0.22 eV. The density of states at the Fermi level, averaged over about 0.1 eV, is 0.93 per eV per atom. Its spin polarisation is 96%, in favour of the majority spin. It is on the verge of being a half-metal, and isn't counted as one: the minority spin has a gap of 3.18 eV, with the Fermi level within 0.05 eV of its lower edge. But vdW-DF-cx puts europium's filled 4f states too high, which often closes a gap, and makes what is said of the two spins unreliable. The electrons here nearly fill whole bands, so the real crystal may well be a semiconductor."], "on_the_method": {"caveats": ["A moment of about 6 μB marks Eu as trivalent, or nearly so. The real trivalent ion has no moment in its ground state, since its orbital moment, which is left out here, cancels its spin. Functionals also tend to put its one empty majority-spin 4f level too low, which can make a gap far too narrow.", "The density of states at the Fermi level, averaged over about 0.1 eV, is 0.93 per eV per atom. Its spin polarisation is 96%, in favour of the majority spin. It is on the verge of being a half-metal, and isn't counted as one: the minority spin has a gap of 3.18 eV, with the Fermi level within 0.05 eV of its lower edge. But vdW-DF-cx puts europium's filled 4f states too high, which often closes a gap, and makes what is said of the two spins unreliable."]}}, "run_times": {"this_calculation": ["VASP, vdW-DF-cx single point, 9 runs (14 atoms, spin-polarised): from 1.8 min (18 k-points, light settings) to 11 min (192 k-points) on 16 vCPUs, summing to 41 min.", "VASP, vdW-DF-cx single point, 11 runs (spin-polarised): from 5.0 min (28 atoms, 40 k-points, light settings) to 8.4 h (56 atoms, 24 k-points, light settings) on 32 vCPUs, summing to 14 h.", "The learned potential PET-OMat, finite-difference Hessian to precondition DFT's relaxation, 2 runs: 11 s (14 atoms) and 24 s (56 atoms) on 4 vCPUs (Intel Xeon).", "VASP, vdW-DF-cx relaxation (14 atoms, 60 k-points, spin-polarised, 5 steps): 29 min on 16 vCPUs (AMD EPYC).", "VASP, vdW-DF-cx relaxation, unfinished (56 atoms, 18 k-points, spin-polarised): 5.0 h on 32 vCPUs (AMD EPYC).", "VASP, vdW-DF-cx single point with band energies (14 atoms, 192 k-points, bands at 184 k-points, spin-polarised): 26 min on 16 vCPUs (AMD EPYC).", "Together these used 620 vCPU-hours."]}}